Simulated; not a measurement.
{"formula": "C13H15Cl4NO4", "space_group": "P2_1", "property": "band gap", "method": {"name": "HSE06, without phonons or spin–orbit coupling, but for the values that name the coupling", "program": "dft", "known_error": "In our tests on crystals of molecules or rare-gas atoms, HSE06's gap was 2 to 4.6 eV narrower than our G₀W₀'s and 3.8 narrower than one measured band gap, though 0.3 above one edge of absorption."}, "notes": ["HSE06's band edges were sought on its k-mesh, at points where the ground state's bands lie at or near their edges, and where its own levels pointed to a narrower gap. So a place that symmetry doesn't fix is usually taken from those bands, and is only rough.", "Coordinates of k are in the reciprocal axes of the conventional cell."], "values": {"band_gap_eV": 4.61, "gap_type": "indirect", "valence_top_at": "zone-boundary point k = (0.5, 0, −0.5)", "conduction_bottom_at": "near k = (0.33, 0.42, 0.33)", "least_direct_gap_eV": 4.65, "least_direct_gap_at": "near k = (0.47, 0.42, 0.37)", "band_gap_with_spin_orbit_eV": 4.61}, "structure": {"cell": {"a": 8.811, "b": 6.351, "c": 14.279, "beta": 93.1}, "sites": [["C", "2a", 0.0026, -0.0169, 0.3001], ["C", "2a", 0.0303, 0.3385, 0.6301], ["C", "2a", 0.072, 0.7778, 0.8131], ["C", "2a", 0.1043, 0.6311, 0.7323], ["C", "2a", 0.1714, 0.3461, 0.5901], ["C", "2a", 0.244, 0.6415, 0.6905], ["C", "2a", 0.254, 0.259, 0.9738], ["C", "2a", 0.277, 0.5, 0.6195], ["C", "2a", 0.2812, 0.4281, 0.0485], ["C", "2a", 0.2847, 0.0405, 0.0138], ["C", "2a", 0.3471, 0.2972, 0.8888], ["C", "2a", 0.363, 0.7897, 0.7304], ["C", "2a", 0.4479, 0.5331, 0.3035], ["H", "2a", 0.0222, 0.2499, 0.9973], ["H", "2a", 0.0661, 0.1524, 0.8898], ["H", "2a", 0.0665, 0.4175, 0.9112], ["H", "2a", 0.2065, 0.0035, 0.0682], ["H", "2a", 0.208, 0.4032, 0.107], ["H", "2a", 0.2592, 0.5845, 0.019], ["H", "2a", 0.2753, 0.9213, 0.9588], ["H", "2a", 0.3085, 0.1931, 0.8315], ["H", "2a", 0.3392, 0.4607, 0.8658], ["H", "2a", 0.3566, 0.4242, 0.2824], ["H", "2a", 0.3989, 0.4205, 0.0762], ["H", "2a", 0.3999, 0.0374, 0.0458], ["H", "2a", 0.4188, 0.624, 0.3642], ["H", "2a", 0.466, 0.2614, 0.9072], ["H", "2a", 0.4717, 0.6358, 0.2451], ["O", "2a", 0.0506, 0.6879, 0.8901], ["O", "2a", 0.0709, 0.9703, 0.7971], ["O", "2a", 0.4179, 0.9155, 0.6663], ["O", "2a", 0.4056, 0.7882, 0.8125], ["N", "2a", 0.0886, 0.2694, 0.9402], ["Cl", "2a", 0.1008, 0.6553, 0.4073], ["Cl", "2a", 0.1817, -0.0178, 0.2566], ["Cl", "2a", 0.2109, 0.1734, 0.5027], ["Cl", "2a", 0.4493, 0.5085, 0.5682]], "relaxed_in": "r²SCAN+rVV10", "starting_structure": "a measured one from the Crystallography Open Database"}, "ground_state": {"method": "r²SCAN+rVV10", "program": "dft", "energy_above_hull_meV_per_atom": 245, "band_gap_eV": 3.72, "magnetic_order": "none"}, "notes_on_the_results": {"notes": ["Spin–orbit coupling doesn't change the gap in r²SCAN on this structure, and so is taken not to change HSE06's.", "The remaining notes are on the crystal's structure and ground state.", "Its volume ends 7% smaller than in the measured structure from which it began. The calculation leaves out thermal and zero-point expansion."]}, "run_times": {"this_property": ["HSE06 single point with band energies (74 atoms, 8 k-points, bands at 6 k-points): 64 s on 32 vCPUs (Intel Xeon).", "r²SCAN single point, 2 runs (74 atoms): 9 s (12 k-points) and 44 s (48 k-points) on 16 vCPUs.", "r²SCAN single point with band energies, 2 runs (74 atoms, 12 k-points): 36 s (bands at 27 k-points) and 70 s (bands at 42 k-points) on 16 vCPUs.", "r²SCAN+SOC single point with band energies (74 atoms, 12 k-points, with a search for the band edges over many further k-points): 2.7 min on 16 vCPUs (AMD EPYC).", "Together these used 2.0 vCPU-hours.", "Of these, the runs added for a study of the band edges with spin–orbit coupling (methods run: r²SCAN, r²SCAN+SOC) used 86 vCPU-minutes.", "A calculation may also rest on runs that weren't added for it."]}}